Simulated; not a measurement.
{"formula": "BaCuIn3", "space_group": "I4mm", "property": "Bader charges", "method": {"name": "r²SCAN, with Bader's analysis of the density", "program": "our DFT code", "known_error": "In our tests on over 100 crystals, our DFT code's and VASP's mean charges of an element differed by 0.01 e in the median, and by about 0.3 e at most, in perchlorates, where our DFT code's match a calculation with all the electrons."}, "notes": ["Sites are numbered by element in the order of the structure's list, and are given only where an element's atoms differ by 0.05 e or more.", "A Bader charge is not an oxidation state: in a salt it's usually smaller, and in an alloy it also counts how the atoms share the space.", "Our own script averages the atoms' charges, and gives any maximum of the density on a bond between two like atoms of a non-metal or metalloid to those atoms.", "Electrons between the atoms, as in an electride, count as an atom's unless the density has a maximum there."], "structure": {"cell": {"a": 4.729, "c": 11.813}, "sites": [["Ba", "2a", 0, 0, 0], ["Cu", "2a", 0, 0, 0.375], ["In", "2a", 0, 0, 0.6002], ["In", "4b", 0, 0.5, 0.262]], "relaxed_in": "r²SCAN", "starting_structure": "a calculated one, made by putting other elements into a structure from the Materials Project or the Crystallography Open Database and relaxing it with the learned potential PET-OMat"}, "values": {"mean_charges_e": {"Ba": 1.22, "Cu": -0.5, "In": -0.24}, "charges_of_unlike_sites_e": {"In1": -0.42, "In2": -0.15}, "mean_basin_volumes_Å3": {"Ba": 27.9, "Cu": 20.3, "In": 27.9}}, "ground_state": {"method": "r²SCAN", "program": "our DFT code", "energy_above_hull_meV_per_atom": 36, "magnetic_order": "none"}, "run_times": {"this_property": ["Our DFT code, r²SCAN single point with Bader charges (5 atoms, 864 k-points): 26 s on 4 vCPUs (AMD EPYC)."]}}